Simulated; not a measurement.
{"formula": "HfZr2TiN", "space_group": "P4/mmm", "property": "relaxed structure and formation energy", "method": {"name": "r²SCAN", "program": "dft", "known_error": "On compounds other than oxides and halides in our tests, it missed measured formation enthalpies by 0.06 eV per atom and volumes by 1.6% on average. Its competing phases and elements may have used any of our builds. Put on one zero, their energies agreed within 0.13 meV per atom in nine of ten, but about one magnetic run in fifty ended in another state."}, "notes": ["A learned potential took the relaxation's first steps, and DFT finished it. No distortion of lower symmetry was looked for, except any that an order of spins or orbitals brings, so the crystal may be unstable against one.", "The values with spin–orbit coupling rest on a further run, with no atom moved. All the others leave it out.", "The hull is built from a list of measured and predicted phases of these elements, in the same method. Most of those were relaxed by a learned potential and then loosely by DFT, which in a few left the potential's cell as it was.", "In our tests the cohesive energies of 22 transition metals missed by 0.4 eV per atom on average, and a compound carries its elements' errors in proportion.", "The states at the Fermi level are averaged over about 0.1 eV.", "Our list of phases has no other structure of this formula, so none was compared."], "caution": "Some of these results are doubtful; see the notes after them.", "structure": {"cell": {"a": 4.607, "c": 4.126}, "sites": [["Hf", "1a", 0, 0, 0], ["Zr", "2e", 0, 0.5, 0.5], ["Ti", "1c", 0.5, 0.5, 0], ["N", "1d", 0.5, 0.5, 0.5]], "relaxed_in": "r²SCAN", "before_relaxation": {"source": "a calculated one from the Alexandria database", "space_group": "P4/mmm", "cell": {"a": 4.629, "c": 4.131}, "sites": [["Hf", "1a", 0, 0, 0], ["Zr", "2e", 0, 0.5, 0.5], ["Ti", "1c", 0.5, 0.5, 0], ["N", "1d", 0.5, 0.5, 0.5]]}}, "values": {"formation_energy_eV_per_atom": -0.777, "energy_above_hull_meV_per_atom": 93, "cohesive_energy_eV_per_atom": 6.22, "band_gap_eV": 0.0, "states_at_fermi_level_per_eV_per_atom": 1.02, "unenhanced_sommerfeld_coefficient_mJ_per_K2_per_mol_of_atoms": 2.4, "density_g_per_cm3": 8.02, "volume_Å3_per_atom": 17.51, "magnetic_order": "none", "list_of_orders": [{"order": "parallel spins", "energy_meV_per_magnetic_atom": -1.1}, {"order": "no moments", "energy_meV_per_magnetic_atom": 0}], "formation_energy_with_spin_orbit_eV_per_atom": -0.779, "band_gap_with_spin_orbit_eV": 0.0, "states_at_fermi_level_with_spin_orbit_per_eV_per_atom": 1.01, "dimensions_of_bonding": 3, "is_polar": false, "nearest_neighbours_Å": {"Ti–N": 2.06, "Zr–N": 2.3, "Hf–Zr": 3.09}, "neighbours": {"Hf": "8 Zr at 3.09 Å and 4 Ti at 3.26 Å [cuboctahedron]", "Zr": "2 N at 2.30 Å (180° apart), 4 Hf at 3.09 Å, 4 Ti at 3.09 Å and 4 Zr at 3.26 Å", "Ti": "2 N at 2.06 Å (180° apart), 8 Zr at 3.09 Å and 4 Hf at 3.26 Å", "N": "2 Ti at 2.06 Å (180° apart) and 4 Zr at 2.30 Å [NTi₂Zr₄ octahedron]"}, "lowest_mixture_of_other_formulas": [{"formula": "HfTi2N", "space_group": "Cmmm", "share_of_atoms": 0.4, "formation_energy_eV_per_atom": -1.117, "structure_is_from": "OQMD"}, {"formula": "HfZr2", "space_group": "P6/mmm", "share_of_atoms": 0.3, "formation_energy_eV_per_atom": -0.03, "structure_is_from": "OQMD"}, {"formula": "Zr2N", "space_group": "P4_2/mnm", "share_of_atoms": 0.3, "formation_energy_eV_per_atom": -1.38, "structure_is_from": "the Materials Project"}], "energy_above_that_mixture_meV_per_atom": 93}, "notes_on_the_results": {"notes": ["The formation energy is relative to hcp Hf, ω-Zr (lower in r²SCAN than its usual form), ω-Ti (lower in r²SCAN than its usual form) and N₂ molecules.", "This is the lowest state found from eight collinear starts. The list's distances and energies, per Hf, are from rougher runs with fewer k-points, on the structure relaxed from parallel spins. With the two compared states relaxed and with the full k-points, the lowest of them loses its moments."]}, "run_times": {"relaxation_and_ground_state": ["The learned potential PET-MAD, first guess at the structure, which DFT may not use (5 atoms): 13 s on 4 vCPUs (AMD EPYC).", "r²SCAN single point, 19 runs: from 7 s (5 atoms, 360 k-points, light settings) to 27 s (10 atoms, 180 k-points, spin-polarised, light settings) on 4 vCPUs (AMD EPYC), summing to 4.8 min.", "r²SCAN single point (10 atoms, 192 k-points, spin-polarised, light settings): 10 s on 16 vCPUs (AMD EPYC).", "r²SCAN relaxation (5 atoms, 432 k-points, 4 steps): 16 s on 4 vCPUs (AMD EPYC).", "r²SCAN single point with band energies (5 atoms, 490 k-points, bands at 229 k-points): 15 s on 4 vCPUs (AMD EPYC).", "r²SCAN single point with density of states (5 atoms, 250 k-points, 2,000-point k-mesh for the density of states): 16 s on 4 vCPUs (AMD EPYC).", "r²SCAN+SOC single point with density of states (5 atoms, 250 k-points, 2,000-point k-mesh for the density of states): 12 s on 16 vCPUs (AMD EPYC).", "Together these used 29 vCPU-minutes."]}}